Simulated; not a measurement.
{"formula": "Mg2SiO4", "space_group": "Pnma", "property": "point defect", "of": {"defect": "O vacancy", "site": ["O", "8d", 0.163, 0.5326, 0.2764]}, "method": {"name": "HSE06 supercell at one k-point, with the atoms held where r²SCAN left them after a search in PBEsol, and corrected for its size", "program": "VASP 6.6.1, with our DFT code for the band gap and the permittivities, and pydefect 0.10.1 for the correction", "known_error": "Seven anion vacancies' levels were 0.5 eV from measured ones on average."}, "notes": ["The remaining notes are on the crystal's structure and ground state.", "The gap in r²SCAN is typically 20 to 30% too narrow, by our tests."], "caution": "Some of these results are doubtful; see the notes after them.", "structure": {"cell": {"a": 10.184, "b": 5.974, "c": 4.752}, "sites": [["Mg", "4a", 0, 0, 0], ["Mg", "4c", 0.2232, 0.25, 0.4913], ["Si", "4c", 0.4062, 0.25, 0.9259], ["O", "4c", 0.0535, 0.25, 0.7221], ["O", "4c", 0.4085, 0.25, 0.2659], ["O", "8d", 0.163, 0.5326, 0.2764]], "relaxed_in": "r²SCAN", "starting_structure": "a measured one from the Crystallography Open Database"}, "values": {"host_band_gap_eV": 6.7, "stable_charges": [2, 0], "further_charges_may_be_stable": true, "transition_levels": [{"charges": "+2/0", "above_valence_band_eV": 3.32, "below_conduction_band_eV": 3.38}]}, "ground_state": {"method": "r²SCAN", "program": "our DFT code", "energy_above_hull_meV_per_atom": 0, "magnetic_order": "none"}, "notes_on_the_results": {"notes": ["Charges from +2 to 0 were calculated, in a supercell of 112 atoms whose images lie 11.2 Å apart. There, at one mean-value k-point, away from Γ, VASP relaxed seven defect structures with PBEsol, and then, with r²SCAN, the best at each charge that the defect held. A relaxation stops, often at its first step in the second functional, once it is predicted to gain under 4 meV more in the first or 8 meV in the second, and that gain is counted. One that runs out of steps may have up to 50 meV left. The size correction (after Kumagai and Oba) uses a static permittivity of 6.7 to 7.2 by axis. Of three sites it is on the one that is lowest at a charge of +2, by 0.91 and 2.45 eV in PBEsol. Its other charges were started only there, and on another site its levels may differ.", "VASP then ran HSE06 on three of the defect's structures and on the perfect cell, with the atoms held. Those are the states that were stable in r²SCAN or might become so, and the hybrid hasn't tested any other charge. The valence-band top is the perfect cell's highest level, moved by r²SCAN's step from its k-point to the true top, and the gap of 6.7 eV is HSE06's by our DFT code.", "As the Fermi level rises through the gap, the defect's charge goes from +2 to 0. (+2/0) lies 3.32 eV above the valence-band top and 3.38 eV below the conduction-band bottom. It takes more than one electron at once (negative U), and there the charge +1 lies 0.11 eV higher. No negative state was found to be stable in the gap.", "Counting from the valence-band top, the study from r²SCAN's energies, in the same gap, has (+2/+1) at 3.23 eV; (+1/0) at 3.28 eV.", "At a charge of +2, its nearest Si (at first 1.64 Å away) moves about 0.85 Å outwards. At a charge of 0, its nearest Si (at first 1.64 Å away) moves about 0.2 Å inwards.", "No run was made at a negative charge, since the search stops where PBEsol shows no level of the defect's own for more electrons, so such a state isn't ruled out.", "HSE06 often makes so wide a gap too narrow, by a few tenths of an eV or, in the widest, by over 2 eV, so levels may lie further from one edge or both than is given, and one just inside the true gap may be missed.", "The remaining notes are on the crystal's structure and ground state.", "Only estimates put some other structures of this formula higher, so one may still be lower. They rest partly on a stored DFT result in ABINIT's r²SCAN, shifted by a fit to the scale of our DFT code's r²SCAN, and partly on structures that a learned potential relaxed, and DFT didn't."]}, "run_times": {"this_property": ["Our DFT code, r²SCAN single point (28 atoms, 36 k-points): 11 s on 4 vCPUs (AMD EPYC).", "Our DFT code, HSE06 single point (28 atoms, 16 k-points): 35 s on 16 vCPUs (AMD EPYC).", "Our DFT code, r²SCAN single point with band energies (28 atoms, 90 k-points, bands at 4 k-points): 19 s on 4 vCPUs (AMD EPYC).", "Our DFT code, r²SCAN DFPT Γ-point phonons, permittivity and Born charges with their ground state (28 atoms, 36 k-points, further k-points of its own for the field's response): 73 s on 16 vCPUs (Intel Xeon).", "pydefect, finite-size charge corrections, 10 runs: 2 to 3 s each on 4 vCPUs (AMD EPYC), summing to 24 s.", "Its runs, timed or not, include those on the perfect crystal, and the semilocal search for the defect's structures."]}}